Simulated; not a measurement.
{"formula": "U2TiS5", "space_group": "Pnma", "property": "band gap", "method": {"name": "HSE06, without phonons or spin–orbit coupling", "program": "dft", "known_error": "We have no test on such magnets, and in our tests on four magnetic dioxides of actinides HSE06 missed the measured gap by 0.3 eV on average."}, "notes": ["HSE06 can hold up moments and open a false gap in a compound that is really a metal, as many with one d electron or a mixed valence are.", "HSE06 with spin–orbit coupling isn't set up here for magnets.", "Spin–orbit coupling, which is left out, splits a partly filled f shell, and may change this gap markedly.", "The remaining notes are on the crystal's structure and ground state.", "A partly filled 5f shell has several states in r²SCAN, and a calculation can end in one that is up to 0.1 eV per atom above the lowest, with another gap and another ranking of the magnetic orders.", "The ground state's moments on uranium are the spins alone, without the orbital moments that spin–orbit coupling brings. The real moments on uranium, and their order, may be quite different, or they may vanish.", "r²SCAN puts the filled 5f levels of uranium too high and the empty ones too low, which can close a gap, and then makes its magnetic order unreliable.", "Without a U, r²SCAN can turn an insulating sulfide or selenide with moments into a metal, as r²SCAN did GaV₄S₈ in our tests, though most such metals had no gap in HSE06 either.", "r²SCAN can give a metal moments that are too large, or that the real one lacks, and can choose the wrong order."], "values": {"band_gap_eV": 0.21, "gap_type": "direct", "valence_top_at": "Γ", "conduction_bottom_at": "Γ", "least_direct_gap_eV": 0.21, "band_gap_with_spin_orbit_eV": null}, "structure": {"cell": {"a": 11.1, "b": 7.967, "c": 7.162}, "sites": [["U", "8d", 0.1713, 0.0003, 0.0625], ["Ti", "4c", 0.4947, 0.25, 0.0783], ["S", "4c", 0.2074, 0.25, 0.3481], ["S", "4c", 0.3114, 0.25, 0.8641], ["S", "4c", 0.4951, 0.25, 0.4405], ["S", "8d", 0.0721, 0.0319, 0.679]], "relaxed_in": "r²SCAN", "starting_structure": "a calculated one from the Materials Project"}, "ground_state": {"method": "r²SCAN", "program": "dft", "energy_above_hull_meV_per_atom": 50, "band_gap_eV": 0.0, "band_gap_with_spin_orbit_eV": 0.0, "magnetic_order": "ferromagnetic"}, "notes_on_the_results": {"notes": ["Both edges belong to the majority spin.", "The remaining notes are on the crystal's structure and ground state.", "Spin–orbit coupling takes the ground state's density of states at the Fermi level from 0.23 to 0.37 per eV per atom."]}, "run_times": {"this_property": ["HSE06 single point with band energies, 3 runs (32 atoms, 24 k-points, spin-polarised): from 46 min (bands at 4 k-points) to 55 min (bands at 9 k-points) on 32 vCPUs (AMD EPYC), summing to 2.6 h.", "PBEsol+U single point, with its SCF unconverged (32 atoms, 4 k-points, spin-polarised): 3.0 min on 4 vCPUs (AMD EPYC).", "PBEsol+U single point, 2 runs (32 atoms, 4 k-points, spin-polarised): 64 s to 12 min each on 4 vCPUs (AMD EPYC).", "PBEsol+U search for the lowest filling of the orbitals (32 atoms, 4 k-points, spin-polarised, light settings): 9.1 min on 4 vCPUs (AMD EPYC).", "HSE06 single point with band energies, with its SCF unconverged (32 atoms, 24 k-points, bands at 9 k-points, spin-polarised): 6.7 min on 32 vCPUs (AMD EPYC).", "Together these used 88 vCPU-hours."]}}